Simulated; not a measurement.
{"formula": "Sc3HfIr12", "space_group": "P4/mmm", "property": "optical response and colour of a metal", "method": {"name": "r²SCAN", "program": "dft", "known_error": "In our tests on 21 metals, its reflectance near 633 nm missed the measured one by 4 percentage points in the median, but by 19 to 28 in copper, TiN and AuAl₂, and in an earlier test by 38 in VN."}, "notes": ["The spectrum is that of independent particles, without local fields or spin–orbit coupling. The free electrons' damping isn't calculated, but taken as 0.1 eV. The transitions between bands are smeared by 0.1 eV, and their lifetimes, which would smooth peaks and dips, are left out.", "A reflectance is a flat surface's at normal incidence, and the colour is that of its mirror reflection in daylight. They and ε are means over polarisations. The film is free-standing and has that mean ε, and the sunlight is AM1.5G. The sphere is far smaller than the wavelength, and a value for a range is a mean over photon energy. The dip is the lowest clear local minimum from 390 to 750 nm, and its place is only rough.", "The lowest plasmon is taken as the first energy at which ε₁ rises through zero with an ε₂ under 2, or under 5 if that zero is sharp. The strongest peak of energy loss can lie far higher. Over 8 eV ε₁ often grazes zero, so the plasmon can be many eV wide, and another zero could have counted. Its energy hasn't been tested against measurement."], "values": {"unscreened_plasma_energy_of_free_electrons_eV": 5.78, "least_unscreened_plasma_energy_over_polarisations_eV": 5.42, "polarisation_of_plasmon_and_onset": "none, as they are those of the mean ε", "lowest_plasmon_eV": 13.21, "interband_onset_eV": null, "reflectance_percent": {"450 nm": 43, "550 nm": 63, "633 nm": 64, "650 nm": 63}, "permittivity_at_633_nm": {"ε1": -6.8, "ε2": 28}, "dip_in_reflectance": {"wavelength_nm": 440, "reflectance_percent": 42}, "interband_ε2": {"0.5 eV": 54, "0.75 eV": 49, "1 eV": 65, "1.25 eV": 55, "1.5 eV": 29, "2 eV": 27, "3 eV": 18, "5 eV": 13}, "plasmonic_quality_−ε1/ε2_at_633_nm": 0.24, "colour_CIELAB": {"L*": 83, "a*": -6, "b*": 14, "C*": 15}, "sunlight_absorbed_by_an_opaque_piece_percent": 33, "daylight_through_a_10_nm_film_percent": 18, "width_of_hyperbolic_range_eV": 0.0, "absorption_of_a_small_sphere_in_water_um2_per_um3": {"400 to 700 nm": 14, "700 to 1350 nm": 3.4}, "mean_interband_ε2_from_800_to_2500_nm": 53}, "structure": {"cell": {"a": 3.926, "c": 15.691}, "sites": [["Sc", "1a", 0, 0, 0], ["Sc", "2g", 0, 0, 0.2496], ["Hf", "1b", 0, 0, 0.5], ["Ir", "1c", 0.5, 0.5, 0], ["Ir", "1d", 0.5, 0.5, 0.5], ["Ir", "2h", 0.5, 0.5, 0.249], ["Ir", "4i", 0, 0.5, 0.1247], ["Ir", "4i", 0, 0.5, 0.3745]], "relaxed_in": "r²SCAN", "starting_structure": "a guess, made by putting other elements into another crystal's structure, and relaxing or resizing it with learned potentials"}, "ground_state": {"method": "r²SCAN", "program": "dft", "energy_above_hull_meV_per_atom": 9, "magnetic_order": "none"}, "notes_on_the_results": {"notes": ["The free electrons' plasma energy is 5.78 eV (5.9 across c and 5.4 along c). The mean ε₁ first rises through zero at 2.75 eV, but with an ε₂ of 11 that is too damped to count as a plasmon. The lowest zero that is sharp, or has little loss, is the plasmon at 13.21 eV.", "Up to 8 eV, the mean ε₂ of the transitions between bands has local peaks of 74 at 1.1 eV and 23 at 3.9 eV. It is already over 1 at 0.3 eV, the lowest energy that is looked at, so no onset is given. A clear window, in which it stays under 1 just above the plasmon, is looked for only where the plasmon lies under 5 eV.", "Between 0.5 and 5 eV, a small sphere of it in water absorbs with its most prominent peak at 2.71 eV, where its cross-section for each volume is 25 μm² per μm³ and ε is −1.8 + 11i. By 5 eV that cross-section has risen further, to 34. The sphere's plasmon needs ε₁ near −3.5 and a small ε₂."]}, "run_times": {"this_property": ["r²SCAN single point with independent-particle optics (16 atoms, 256 k-points, 128-point k-mesh for the optics, 289 bands, k·p interpolation between the k-points): 6.0 min on 4 vCPUs (Intel Xeon)."]}}